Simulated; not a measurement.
{"material": "P-31m Ta₂N(0001) on Fm-3m ZrB₁₂(111)", "family": "joints between two conductors", "design": {"substrate": "ZrB12", "film": "Ta2N", "fit": 1}, "method": "One abrupt interface between two stoichiometric slabs in vacuum, at 0 K, with the film strained to the substrate. Indices are on the axes of each space group's standard setting. Each crystal was relaxed beforehand in r²SCAN+rVV10 in VASP. The learned potential PET-MAD ranked its faces and endings, and with D3 chose the arrangement, and but for magnetic metals and some other magnets set the film's thinning and inner displacements and each slab's far face, which DFT holds as they are. r²SCAN+rVV10 in our DFT code (PAW, 480 eV, dipole correction) relaxed up to 6 Å on each side of the interface, and the same atoms of each slab alone, for up to three pairs of endings. The values are those of the pair with the highest work of separation less the cost of its two cuts, which is the potential's less what the bare slabs gain in DFT.", "check_against_measurements": {"summary": "The works were compared with published values for 30 pairs. The 6 pairs of solid elements, whose values rest on estimated surface energies, were 0.27 J/m² off (root mean square), but the 24 of a metal on a carbide, nitride or boride, mostly measured as liquid drops and then raised by 28% (the median by which the solid metals' calculated surface energies exceed their liquids' measured surface tensions), were 1.3 J/m² too high on average, and their differences hardly beat predicting none (1.15 against 1.26 J/m²). The work functions of 41 faces, nearly all of elements, were 0.31 eV off, and 0.11 eV too low on average. Works between other compounds, and the distance, are unchecked. About a fifth of the library was added after this comparison: most of its magnets, ordered alloys and semimetals, every crystal of over 24 atoms, and those with Pr, Nd or a noble gas.", "properties": {"work of separation": {"bar": "missed, with an error in a change of 1.18 J/m², against a bar of 0.45 and 1.44 for predicting no change", "least_change_taken_as_resolved": "1.45 J/m²"}, "contact potential": {"bar": "missed, with an error in a change of 0.41 eV, against a bar of 0.30 and 0.82 for predicting no change", "least_change_taken_as_resolved": "0.45 eV"}}}, "warnings": ["Nothing tests how far the two crystals would react in time, or whether this interface could be grown. Other faces, endings or oxygen contents can give very different values."], "substrate": {"formula": "ZrB12", "space_group": "Fm-3m", "lattice_lengths_A": [7.388, 7.388, 7.388], "face": "(111)", "cells_in_the_ending": 1, "outer_planes_before_relaxing": "B₆, B₃ at 1.4 Å, Zr at 2.1 Å, B₃ at 2.8 Å", "on_the_relaxed_bare_face": "each element's outermost atom lies at a depth of 0.0 Å for B and 2.4 Å for Zr", "bare_work_function_eV": 6.09}, "film": {"formula": "Ta2N", "space_group": "P-31m", "lattice_lengths_A": [5.279, 5.279, 4.923], "face": "(0001)", "cells_in_the_ending": 1, "outer_planes_before_relaxing": "Ta₃, N at 1.2 Å, Ta₃ at 2.4 Å", "on_the_relaxed_bare_face": "each element's outermost atom lies at a depth of 0.0 Å for Ta and 1.2 Å for N", "note": "The lattice lengths are the unstrained crystal's, and the bare levels the strained film's.", "bare_work_function_eV": 4.97}, "fit": "1 cell of Ta₂N(0001) on 1 of ZrB₁₂(111), with [2-1-10] along [10-1], in 23.6 Å² and 66 atoms; the film is strained by −1.0% and −1.0% in the plane and +1.3% along its normal", "values": {"work_of_separation_J_per_m2": 8.69, "shortest_distance_across_A": 2.38, "contact_potential_eV": -1.12}, "standard_errors": {}, "definitions": {"work_of_separation_J_per_m2": "The energy to part the interface into two relaxed slabs, with the film still strained.", "shortest_distance_across_A": "The shortest distance between an atom of the substrate and one of the film.", "contact_potential_eV": "The film's work function less the substrate's, on the bare faces that join."}, "search": ["the learned potential PET-MAD, with D3's dispersion, relaxed 64 placings of 6 pairs of endings, and has a work of separation of 9.24 J/m² for this one", "ZrB₁₂ ends, before relaxing and in one cell of its face, in B₆, B₃ at 1.4 Å, Zr at 2.1 Å, B₃ at 2.8 Å", "Ta₂N ends, before relaxing and in one cell of its face, in Ta₃, N at 1.2 Å, Ta₃ at 2.4 Å"], "other_endings": [], "bonding": "shortest distance across 2.38 Å (Ta–B, the film's atom first); contacts within 1.17 times their covalent radii and 0.7 Å of both atoms' shortest: Ta–B 76.2 per nm² at 2.38–2.50 Å", "structure": {"cell_A": [[5.224, 0.0, 0.0], [-2.612, 4.524, 0.0], [0.0, 0.0, 40.32]], "symbols": "B B B Zr B B B B B B B B B B B B Zr B B B B B B B B B B B B Zr B B B B B B B B B N N Ta Ta Ta N Ta Ta Ta N N Ta Ta Ta N Ta Ta Ta N N Ta Ta Ta N Ta Ta Ta", "substrate_atoms": 39, "positions_from_the_learned_potential_A": [[1.81, 1.98, 6.96], [2.62, 0.59, 6.96], [3.42, 1.98, 6.95], [5.22, 0.01, 7.75], [0.87, 2.52, 8.2], [-0.0, 4.02, 8.2], [-0.87, 2.52, 8.2], [3.45, 3.02, 9.66], [1.77, 3.02, 9.66], [4.34, 1.48, 9.66], [3.5, 0.02, 9.66], [0.88, 1.48, 9.66], [1.72, 0.02, 9.66], [-0.89, 3.53, 11.11], [-0.0, 1.99, 11.11], [0.89, 3.53, 11.11], [2.61, 1.51, 11.79], [-1.73, 4.01, 12.48], [-0.0, 1.02, 12.48], [1.73, 4.01, 12.48], [3.45, -0.0, 13.92], [1.77, -0.0, 13.92], [1.73, 2.99, 13.92], [0.89, 1.54, 13.92], [-1.73, 2.99, 13.92], [-0.89, 1.54, 13.92], [4.34, 0.51, 15.36], [2.61, 3.5, 15.36], [0.88, 0.51, 15.37], [0.01, 3.0, 15.92], [3.51, 0.99, 16.74], [2.61, 2.55, 16.74], [1.71, 1.0, 16.74], [0.86, 1.5, 18.25], [4.35, 1.5, 18.24], [1.71, 0.03, 18.28], [3.46, 3.04, 18.27], [3.5, 0.03, 18.27], [1.76, 3.04, 18.28], [1.76, 3.06, 33.36], [1.76, 0.04, 33.37], [3.49, 0.02, 32.39], [0.92, 1.55, 32.39], [-1.74, 3.09, 32.39], [-0.85, 1.55, 31.14], [0.02, 3.06, 29.94], [2.63, 1.55, 29.95], [0.02, 0.04, 29.95], [1.76, 3.06, 28.69], [1.76, 0.04, 28.69], [3.5, 0.04, 27.42], [0.89, 1.55, 27.42], [-1.72, 3.06, 27.42], [-0.86, 1.55, 26.2], [0.02, 3.06, 24.97], [2.63, 1.55, 24.97], [0.02, 0.04, 24.97], [1.76, 3.05, 23.71], [1.75, 0.05, 23.71], [3.5, 0.04, 22.46], [0.88, 1.55, 22.44], [-1.72, 3.05, 22.45], [-0.85, 1.56, 21.26], [-0.0, 3.03, 19.89], [2.61, 1.53, 19.99], [-0.01, 0.03, 19.97]], "relaxed_positions_A": [[1.81, 1.98, 6.96], [2.62, 0.59, 6.96], [3.42, 1.98, 6.95], [5.22, 0.01, 7.75], [0.87, 2.52, 8.2], [-0.0, 4.02, 8.2], [-0.87, 2.52, 8.2], [3.45, 3.02, 9.66], [1.77, 3.02, 9.66], [4.34, 1.48, 9.66], [3.5, 0.02, 9.66], [0.88, 1.48, 9.66], [1.72, 0.02, 9.66], [-0.89, 3.53, 11.11], [-0.0, 1.99, 11.11], [0.89, 3.53, 11.11], [2.61, 1.51, 11.79], [-1.73, 4.01, 12.48], [0.0, 1.02, 12.48], [1.73, 4.01, 12.48], [3.45, 0.0, 13.92], [1.77, 0.0, 13.92], [1.73, 2.99, 13.92], [0.89, 1.54, 13.92], [-1.73, 2.99, 13.92], [-0.89, 1.54, 13.92], [4.34, 0.51, 15.36], [2.61, 3.5, 15.37], [0.89, 0.51, 15.36], [-0.01, 3.01, 16.24], [3.51, 0.98, 16.73], [2.61, 2.55, 16.75], [1.72, 0.99, 16.74], [0.87, 1.51, 18.25], [4.36, 1.51, 18.21], [1.73, 0.04, 18.3], [3.47, 3.05, 18.26], [3.51, 0.05, 18.27], [1.77, 3.06, 18.3], [1.75, 3.08, 33.31], [1.76, 0.06, 33.32], [3.48, 0.03, 32.34], [0.91, 1.57, 32.34], [-1.75, 3.11, 32.34], [-0.86, 1.57, 31.09], [0.01, 3.08, 29.89], [2.62, 1.57, 29.9], [0.01, 0.06, 29.9], [1.75, 3.08, 28.64], [1.75, 0.06, 28.64], [3.49, 0.06, 27.37], [0.88, 1.57, 27.37], [-1.73, 3.08, 27.37], [-0.86, 1.57, 26.15], [0.01, 3.08, 24.93], [2.62, 1.57, 24.92], [0.02, 0.06, 24.92], [1.75, 3.08, 23.67], [1.75, 0.06, 23.67], [3.49, 0.06, 22.41], [0.88, 1.58, 22.41], [-1.73, 3.09, 22.41], [-0.86, 1.57, 21.23], [0.01, 3.03, 19.91], [2.6, 1.54, 19.99], [0.01, 0.04, 19.95]], "largest_force_eV_per_A": 0.048}, "run_times": ["structure search with the learned potential PET-MAD and D3 (66 atoms): 208 s on 16 vCPUs (Intel Xeon).", "r²SCAN+rVV10 relaxation of a slab in our DFT code, 3 runs (27 to 66 atoms): 60 to 201 s each on 16 vCPUs (Intel Xeon).", "r²SCAN+rVV10 single point of a slab in our DFT code, 3 runs (27 to 66 atoms): 37 to 88 s each on 16 vCPUs (Intel Xeon)."]}